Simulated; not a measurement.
{"formula": "K2ReH9", "space_group": "P-62m", "property": "second-order optical susceptibility", "method": {"name": "r²SCAN perturbation theory to third order, for the electrons at low frequency with the ions held", "program": "The DFT code, with our own scripts for the figures over directions", "known_error": "In our tests on 17 crystals with gaps over 1.5 eV in r²SCAN, a main entry was typically 15% from the one measured with infrared light and at worst 3 times it, in NaNO₂, and small entries were far rougher."}, "notes": ["The response has local fields but no excitons, and keeps r²SCAN's own gap, which is about 5.7 eV on its k-mesh, though a mesh can miss the band edges.", "d is half of χ⁽²⁾, in Voigt's notation with x along a and z along c. Symmetry, and Kleinman's at low frequency, gives the entries that aren't listed, and all change sign in the inverted crystal.", "A powder's d is Kurtz and Perry's root mean square over orientations, which ignores phase matching. The largest d is a size, without its sign.", "Miller's ratio is the powder's d over the cube of the mean linear susceptibility.", "The values leave out spin–orbit coupling.", "The remaining notes are on the crystal's structure and ground state.", "The gap in r²SCAN is typically 20 to 30% too narrow, by our tests.", "With spin–orbit coupling a gap in r²SCAN is usually too narrow, so it needn't be nearer the real one than the gap without."], "structure": {"cell": {"a": 9.508, "c": 5.516}, "sites": [["K", "3f", 0.408, 0, 0], ["K", "3g", 0.7372, 0, 0.5], ["Re", "1a", 0, 0, 0], ["Re", "2d", "1/3", "2/3", 0.5], ["H", "3f", 0.8241, 0, 0], ["H", "6i", 0.1271, 0, 0.2155], ["H", "6k", 0.1435, 0.51, 0.5], ["H", "12l", 0.2228, 0.6909, 0.2786]], "relaxed_in": "r²SCAN", "starting_structure": "a measured one from the Crystallography Open Database"}, "values": {"powder_d_pm_per_V": 0.04, "largest_d_with_pump_and_harmonic_polarised_alike_pm_per_V": 0.06, "light_polarised_for_that_d": "along a", "d_pm_per_V": {"d11": -0.06}, "refractive_indices_for_light_polarised": {"across c": 1.641, "along c": 1.637}, "miller_ratio_pm_per_V": 0.009}, "ground_state": {"method": "r²SCAN", "program": "dft", "energy_above_hull_meV_per_atom": 0, "magnetic_order": "none"}, "run_times": {"this_property": ["r²SCAN DFPT Raman tensors and χ⁽²⁾ with their ground state (36 atoms, 12 k-points, further k-points of its own for the field's response): 68 s on 16 vCPUs (AMD EPYC)."]}}